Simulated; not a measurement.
{"formula": "PbFeO(BO3)", "space_group": "Pnma", "property": "Bader charges", "method": {"name": "r²SCAN+U (U = 2.5 eV on Fe), with Bader's analysis of the density", "program": "our DFT code", "known_error": "In our tests on over 100 crystals, our DFT code's and VASP's mean charges of an element differed by 0.01 e in the median, and by about 0.3 e at most, in perchlorates, where our DFT code's match a calculation with all the electrons."}, "notes": ["Sites are numbered by element in the order of the structure's list, and are given only where an element's atoms differ by 0.05 e or more.", "A Bader charge is not an oxidation state: in a salt it's usually smaller, and in an alloy it also counts how the atoms share the space.", "Our own script averages the atoms' charges, and gives any maximum of the density on a bond between two like atoms of a non-metal or metalloid to those atoms.", "The values leave out spin–orbit coupling.", "The remaining notes are on the crystal's structure and ground state.", "In our tests on oxides, the gap in r²SCAN with a U missed measured ones by 0.5 eV on average, and was about as often too wide as too narrow.", "r²SCAN+U can choose the wrong magnetic order, or give one to a crystal that really has none."], "structure": {"cell": {"a": 7.125, "b": 6.01, "c": 8.301}, "sites": [["Pb", "4c", 0.0704, 0.25, 0.3584], ["Fe", "4a", 0, 0, 0], ["B", "4c", 0.2801, 0.25, 0.7677], ["O", "4c", 0.1802, 0.25, 0.9098], ["O", "4c", 0.3981, 0.25, 0.382], ["O", "8d", 0.168, 0.5513, 0.1969]], "relaxed_in": "r²SCAN+U (U = 2.5 eV on Fe)", "starting_structure": "a measured one from the Crystallography Open Database"}, "values": {"mean_charges_e": {"Pb": 1.39, "Fe": 1.96, "B": 2.4, "O": -1.44}, "charges_of_unlike_sites_e": {"O1": -1.52, "O2": -1.25, "O3": -1.49}, "mean_basin_volumes_Å3": {"Pb": 24.4, "Fe": 7.6, "B": 1.7, "O": 13.8}}, "ground_state": {"method": "r²SCAN+U", "program": "our DFT code", "energy_above_hull_meV_per_atom": 0, "magnetic_order": "antiferromagnetic"}, "run_times": {"this_property": ["Our DFT code, r²SCAN+U single point with Bader charges (28 atoms, 120 k-points, spin-polarised): 59 s on 16 vCPUs (AMD EPYC)."]}}